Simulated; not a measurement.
{"material": "TiPt₈ on β-Ga₂O₃(001)", "family": "contacts to zinc oxide and gallium oxide", "design": {"semiconductor": "beta-Ga2O3", "face": "(001)", "contact": "TiPt8"}, "name": "TiPt₈ on β-Ga₂O₃(001)", "semiconductor": "beta-Ga2O3", "semiconductor_face": "(001)", "contact": "TiPt8", "contact_structure": "relaxed from COD 1522696", "contact_space_group": "I4/mmm", "spin": "none, so any magnetic order is left out", "terminating_element": null, "segregated_element": null, "method": "Periodic cells of alternating semiconductor and contact, each with two interfaces and its own orientation of the contact, which takes the strain. The learned potential PET-MAD chose each cell's endings and arrangement. The DFT code then relaxed all but the semiconductor's middle in r²SCAN (PAW, 480 eV). A barrier joins r²SCAN's Fermi level to the bulk's HSE06 band edges through the electrostatic potential in that middle. It and the interface energy are means of the cell's two interfaces. The interface energy is against the bulk semiconductor and the strained contact, whose strain energy is the learned potential's, at the chemical potentials given, which are in the middle of any range that is left free, and against the pure element for any added atoms. That with no reservoir has each cell at the potentials that favour it least, of those that the two crystals allow. A relaxation has settled once its forces are under 0.12 eV/Å and the next step promises under 0.03 eV, or once they are under 0.35 eV/Å and two steps have gained under 0.03 eV.", "check_against_measurements": {"summary": "This method failed its comparison with measurements on such contacts. Against published electron barriers of 28 contacts on ZnO and β-Ga₂O₃, it was 0.57 eV off (root mean square), and 0.28 eV too low on average. The difference between two contacts was 0.75 eV off, which is worse than the 0.25 eV of predicting none, as it makes barriers vary with the metal far more than measured ones do. Compounds and interface energies are unchecked. That comparison came before the search was made to favour stoichiometric faces, and a rerun of most of its cases was still worse than predicting none. The calculated gaps of ZnO and β-Ga₂O₃ are only 2.50 and 4.19 eV, against a measured 3.35 (as quoted in Allen's thesis, University of Canterbury, 2008) and 4.88 (as quoted by Mock et al., Physical Review B 96, 245205, 2017), so hole barriers are probably too low. So these values are this method's, and aren't known to be a real contact's.", "properties": {}}, "notes": ["every interface is clean and at 0 K; the search lets the outer 3 to 4 Å of each crystal mix, which for a reactive metal can take up most or all of the contact, as that may be only 11 Å thick", "the search is short and can miss the lowest arrangement, and the barriers have no image lowering or band bending", "the k-mesh is shifted to leave out the zone's centre, so states at a band's very edge aren't sampled; a negative barrier means that the Fermi level lies in the band, and its size is rough", "in choosing the cells, any more or less O than a stoichiometric face has was priced at whichever end of the semiconductor's range of chemical potentials favours it least"], "caution": "Some of these results are doubtful; see the notes after them.", "electron_barrier_eV": 0.79, "hole_barrier_eV": 3.39, "hse06_band_gap_eV": 4.19, "interface_energy_J_per_m2": 1.18, "interface_energy_with_no_reservoir_J_per_m2": 2.13, "values_are": "means over the cells", "cells_without_a_result": 0, "barrier_standard_error_eV": 0.17, "barrier_standard_error_is": "from the difference between a cell's two interfaces", "chemical_potentials_against_the_elements_eV": {"Ga": -2.61, "O": -1.74, "Ti": -2.2, "Pt": -0.28}, "cells": [{"contact_face": "(101)", "contact_strains_percent": [3.3, -6.4], "area_angstrom2": 74.5, "formula": "Ga64O96Pt64Ti13", "electron_barrier_eV": 0.75, "hole_barrier_eV": 3.43, "interface_energy_J_per_m2": 1.07, "rough_electron_barriers_at_the_semiconductors_upper_and_lower_faces_from_the_field_in_its_middle_eV": [0.3, 1.2], "k_mesh": [4, 2, 1], "largest_force_eV_per_angstrom": 0.054, "relaxation_settled": true, "thickest_mixed_layer_angstrom": 0.0, "contact_atoms": 77, "contact_atoms_over_3.6_angstrom_from_the_semiconductors": 53, "structure_from_the_learned_potential": {"lattice_angstrom": [[-6.077, 0.0, 0.0], [0.0, -12.256, 0.0], [0.689, 5.22, 39.117]], "species": ["Pt", "Pt", "Pt", "Pt", "Pt", "Pt", "Pt", "Pt", "Pt", "Pt", "Pt", "Pt", "Pt", "Pt", "Ti", "Ti", "Ti", "O", "O", "O", "O", "Ga", "Ga", "Ga", "O", "Ga", "O", "O", "Ga", "O", "Ga", "Ga", "Ga", "O", "O", "O", "O", "O", "O", "O", "O", "Ga", "Ga", "Ga", "Ga", "O", "O", "O", "O", "Ga", "Ga", "Ga", "Ga", "O", "O", "O", "O", "O", "O", "O", "O", "Ga", "Ga", "Ga", "Ga", "O", "O", "O", "O", "Ga", "Ga", "Ga", "Ga", "O", "O", "O", "O", "O", "O", "O", "O", "Ga", "Ga", "Ga", "Ga", "O", "O", "O", "O", "Ga", "Ga", "Ga", "Ga", "O", "O", "O", "O", "O", "O", "O", "O", "Ga", "Ga", "Ga", "Ga", "O", "O", "O", "O", "Ga", "Ga", "Ga", "Ga", "O", "O", "O", "O", "O", "O", "O", "O", "Ga", "Ga", "Ga", "Ga", "O", "O", "O", "O", "Ga", "Ga", "Ga", "Ga", "O", "O", "O", "O", "O", "O", "O", "O", "Ga", "Ga", "Ga", "Ga", "O", "O", "O", "O", "Ga", "Ga", "Ga", "Ga", "O", "O", "O", "O", "O", "O", "O", "O", "Ga", "Ga", "Ga", "Ga", "O", "O", "O", "O", "Ga", "Ga", "Ga", "Ga", "O", "O", "O", "O", "Ti", "Ti", "Pt", "Ti", "Pt", "Pt", "Pt", "Ti", "Pt", "Pt", "Pt", "Pt", "Pt", "Pt", "Pt", "Pt", "Pt", "Pt", "Ti", "Ti", "Pt", "Pt", "Pt", "Pt", "Pt", "Pt", "Pt", "Pt", "Pt", "Pt", "Pt", "Pt", "Pt", "Pt", "Pt", "Pt", "Ti", "Ti", "Pt", "Pt", "Pt", "Pt", "Pt", "Pt", "Pt", "Pt", "Pt", "Pt", "Pt", "Pt", "Pt", "Pt", "Pt", "Pt", "Ti", "Ti", "Pt", "Pt", "Pt", "Pt"], "cartesian_positions_angstrom": [[-5.556, -7.762, -14.688], [-3.315, -9.783, -14.649], [-5.518, -1.586, -14.524], [-3.455, -3.591, -14.614], [-1.33, -11.844, -14.534], [-1.444, -5.847, -14.367], [-3.972, -5.902, -13.53], [-3.752, -12.151, -13.47], [-5.698, -10.248, -13.328], [-6.006, -4.062, -13.145], [-1.705, -1.97, -13.187], [-1.523, -8.428, -12.816], [-4.101, -8.362, -12.459], [-4.21, -2.345, -12.242], [-6.016, -6.624, -12.281], [-2.347, -4.388, -12.104], [-0.03, -12.358, -11.995], [-1.396, -12.118, -10.755], [-2.929, -5.645, -10.77], [-4.736, -12.061, -10.699], [0.016, -6.033, -10.574], [-5.951, -2.713, -10.342], [-1.56, -8.883, -10.392], [-4.559, -8.908, -10.179], [-1.512, -3.686, -10.183], [-3.162, -2.71, -10.099], [-3.028, -9.946, -9.853], [-0.042, -9.83, -9.817], [-3.052, -11.805, -9.631], [-4.615, -3.783, -9.543], [-4.498, -5.651, -9.456], [-1.509, -5.664, -9.398], [-0.015, -11.697, -9.31], [-1.574, -7.575, -8.925], [0.0, -1.45, -8.86], [-3.037, -1.36, -8.862], [-4.52, -7.532, -8.854], [-3.008, -5.497, -8.091], [-4.556, -11.629, -8.085], [-1.534, -11.632, -8.101], [-0.036, -5.523, -8.069], [-3.029, -7.44, -7.436], [-1.513, -1.278, -7.434], [-4.574, -1.272, -7.409], [0.002, -7.424, -7.423], [-1.53, -3.204, -7.218], [-3.043, -9.324, -7.11], [0.006, -9.322, -7.113], [-4.552, -3.157, -7.006], [-6.078, -4.154, -6.794], [-1.524, -10.293, -6.79], [-4.552, -10.3, -6.772], [-3.039, -4.16, -6.77], [-4.55, -7.056, -6.278], [-3.031, -0.932, -6.277], [-1.52, -7.082, -6.284], [-0.015, -0.915, -6.268], [-4.558, -10.788, -5.023], [-3.031, -4.662, -5.025], [-1.519, -10.776, -5.032], [-0.009, -4.644, -5.035], [-4.557, -7.505, -4.484], [-3.038, -1.377, -4.484], [-1.519, -7.505, -4.484], [0.0, -1.377, -4.484], [-4.557, -2.371, -4.196], [-3.038, -8.498, -4.196], [-1.519, -2.371, -4.196], [0.0, -8.498, -4.196], [-4.557, -4.28, -3.866], [-3.038, -10.408, -3.866], [-1.519, -4.28, -3.866], [0.0, -10.408, -3.866], [-4.557, -6.171, -3.178], [-3.038, -0.043, -3.178], [-1.519, -6.171, -3.178], [0.0, -0.043, -3.178], [-4.557, -10.242, -2.462], [-3.038, -4.115, -2.462], [-1.519, -10.242, -2.462], [0.0, -4.115, -2.462], [-4.557, -12.133, -1.775], [-3.038, -6.005, -1.775], [-1.519, -12.133, -1.775], [0.0, -6.005, -1.775], [-4.557, -1.787, -1.445], [-3.038, -7.915, -1.445], [-1.519, -1.787, -1.445], [0.0, -7.915, -1.445], [-4.557, -8.908, -1.156], [-3.038, -2.78, -1.156], [-1.519, -8.908, -1.156], [0.0, -2.78, -1.156], [-4.557, -5.652, -0.616], [-3.038, -11.78, -0.616], [-1.519, -5.652, -0.616], [0.0, -11.78, -0.616], [-4.557, -9.376, 0.616], [-3.038, -3.248, 0.616], [-1.519, -9.376, 0.616], [0.0, -3.248, 0.616], [-4.557, -6.119, 1.156], [-3.038, -12.247, 1.156], [-1.519, -6.119, 1.156], [0.0, -12.247, 1.156], [-4.557, -0.985, 1.445], [-3.038, -7.113, 1.445], [-1.519, -0.985, 1.445], [0.0, -7.113, 1.445], [-4.557, -2.894, 1.775], [-3.038, -9.022, 1.775], [-1.519, -2.894, 1.775], [0.0, -9.022, 1.775], [-4.557, -4.785, 2.462], [-3.038, -10.913, 2.462], [-1.519, -4.785, 2.462], [0.0, -10.913, 2.462], [-4.557, -8.857, 3.178], [-3.038, -2.729, 3.178], [-1.519, -8.857, 3.178], [0.0, -2.729, 3.178], [-4.557, -10.747, 3.866], [-3.038, -4.619, 3.866], [-1.519, -10.747, 3.866], [0.0, -4.619, 3.866], [-4.557, -0.401, 4.196], [-3.038, -6.529, 4.196], [-1.519, -0.401, 4.196], [0.0, -6.529, 4.196], [-4.557, -7.522, 4.484], [-3.038, -1.394, 4.484], [-1.519, -7.522, 4.484], [0.0, -1.394, 4.484], [-4.563, -4.24, 5.053], [-3.043, -10.368, 5.028], [-1.515, -4.226, 5.016], [0.005, -10.376, 5.043], [-4.569, -7.941, 6.305], [-3.055, -1.844, 6.283], [-1.518, -7.948, 6.291], [0.026, -1.827, 6.289], [-1.509, -4.78, 6.729], [-3.039, -10.863, 6.766], [-4.559, -4.753, 6.797], [0.001, -10.857, 6.793], [-1.52, -11.857, 7.047], [-3.034, -5.718, 7.07], [-6.077, -5.706, 7.164], [-4.555, -11.818, 7.19], [-1.505, -1.474, 7.377], [-4.569, -1.461, 7.453], [-3.038, -7.603, 7.45], [-0.015, -7.603, 7.468], [-1.455, -3.392, 7.995], [-3.058, -9.526, 8.071], [-0.007, -9.522, 8.113], [-4.566, -3.408, 8.167], [-3.071, -1.414, 8.831], [-1.526, -7.524, 8.908], [-4.556, -7.454, 8.954], [-6.035, -1.4, 8.962], [-2.922, -3.312, 9.255], [-4.59, -9.35, 9.362], [-0.024, -3.325, 9.415], [-1.589, -9.463, 9.484], [-3.021, -5.095, 9.644], [-1.493, -11.351, 9.643], [-6.024, -5.167, 9.912], [-4.616, -11.309, 9.977], [-2.997, -0.092, 10.157], [-1.53, -6.131, 10.255], [-0.097, -0.082, 10.406], [-4.414, -6.13, 10.418], [-1.568, -2.966, 10.569], [-3.179, -9.397, 10.697], [-0.058, -9.224, 10.785], [-5.092, -2.774, 11.509], [-4.277, -10.468, 11.912], [-0.838, -2.471, 12.18], [-2.617, -6.643, 12.338], [-0.712, -8.576, 12.412], [-2.576, -0.314, 12.477], [-4.538, -4.623, 12.563], [-6.003, -0.056, 12.936], [-4.161, -2.072, 13.183], [-4.416, -8.272, 13.35], [-0.215, -6.323, 13.39], [-2.115, -4.21, 13.442], [-2.41, -10.107, 13.543], [-5.955, -10.0, 14.611], [-5.884, -3.62, 14.659], [-1.778, -1.754, 14.653], [-3.992, -12.026, 14.78], [-3.924, -5.886, 14.839], [-1.866, -7.862, 14.866], [-2.23, -10.264, 16.158], [-2.231, -4.097, 16.078], [-0.286, -6.071, 16.092], [-0.324, 0.021, 15.994], [-4.227, -8.318, 16.082], [-4.167, -2.15, 15.982], [-0.577, -8.591, 17.205], [-0.551, -2.436, 17.137], [-2.66, -6.46, 17.234], [-2.653, -0.358, 17.223], [-4.61, -10.679, 17.231], [-4.568, -4.482, 17.21], [-2.957, -8.984, 18.454], [-2.91, -2.831, 18.442], [-1.009, -10.946, 18.469], [-0.988, -4.8, 18.436], [-4.992, -6.863, 18.511], [-5.002, -0.747, 18.532], [-3.355, -11.326, 19.682], [-3.329, -5.192, 19.648], [-1.358, -7.193, 19.662], [-1.366, -1.058, 19.695], [-5.337, -9.319, 19.677], [-5.293, -3.205, 19.658], [-1.697, -9.629, 20.852], [-1.655, -3.518, 20.807], [-3.725, -7.548, 20.892], [-3.755, -1.401, 20.914], [-5.706, -11.698, 20.923], [-5.651, -5.609, 20.88], [-4.057, -10.028, 22.092], [-3.997, -3.942, 22.056], [-2.115, -11.985, 22.134], [-2.064, -5.889, 22.053], [0.024, -7.961, 22.161], [-0.039, -1.801, 22.153], [-4.484, -0.098, 23.319], [-4.371, -6.272, 23.359], [-2.417, -8.263, 23.297], [-2.438, -2.141, 23.292], [-0.32, -10.421, 23.354], [-0.31, -4.301, 23.224]]}, "structure_relaxed_in_r2scan": {"lattice_angstrom": [[-6.077, 0.0, 0.0], [0.0, -12.256, 0.0], [0.703, 5.241, 39.044]], "species": ["Pt", "Pt", "Pt", "Pt", "Pt", "Pt", "Pt", "Pt", "Pt", "Pt", "Pt", "Pt", "Pt", "Pt", "Ti", "Ti", "Ti", "O", "O", "O", "O", "Ga", "Ga", "Ga", "O", "Ga", "O", "O", "Ga", "O", "Ga", "Ga", "Ga", "O", "O", "O", "O", "O", "O", "O", "O", "Ga", "Ga", "Ga", "Ga", "O", "O", "O", "O", "Ga", "Ga", "Ga", "Ga", "O", "O", "O", "O", "O", "O", "O", "O", "Ga", "Ga", "Ga", "Ga", "O", "O", "O", "O", "Ga", "Ga", "Ga", "Ga", "O", "O", "O", "O", "O", "O", "O", "O", "Ga", "Ga", "Ga", "Ga", "O", "O", "O", "O", "Ga", "Ga", "Ga", "Ga", "O", "O", "O", "O", "O", "O", "O", "O", "Ga", "Ga", "Ga", "Ga", "O", "O", "O", "O", "Ga", "Ga", "Ga", "Ga", "O", "O", "O", "O", "O", "O", "O", "O", "Ga", "Ga", "Ga", "Ga", "O", "O", "O", "O", "Ga", "Ga", "Ga", "Ga", "O", "O", "O", "O", "O", "O", "O", "O", "Ga", "Ga", "Ga", "Ga", "O", "O", "O", "O", "Ga", "Ga", "Ga", "Ga", "O", "O", "O", "O", "O", "O", "O", "O", "Ga", "Ga", "Ga", "Ga", "O", "O", "O", "O", "Ga", "Ga", "Ga", "Ga", "O", "O", "O", "O", "Ti", "Ti", "Pt", "Ti", "Pt", "Pt", "Pt", "Ti", "Pt", "Pt", "Pt", "Pt", "Pt", "Pt", "Pt", "Pt", "Pt", "Pt", "Ti", "Ti", "Pt", "Pt", "Pt", "Pt", "Pt", "Pt", "Pt", "Pt", "Pt", "Pt", "Pt", "Pt", "Pt", "Pt", "Pt", "Pt", "Ti", "Ti", "Pt", "Pt", "Pt", "Pt", "Pt", "Pt", "Pt", "Pt", "Pt", "Pt", "Pt", "Pt", "Pt", "Pt", "Pt", "Pt", "Ti", "Ti", "Pt", "Pt", "Pt", "Pt"], "cartesian_positions_angstrom": [[-5.582, -7.805, -14.675], [-3.342, -9.845, -14.643], [-5.563, -1.627, -14.494], [-3.525, -3.598, -14.595], [-1.368, -11.891, -14.528], [-1.49, -5.907, -14.316], [-4.026, -5.916, -13.524], [-3.786, -12.197, -13.432], [-5.728, -10.289, -13.307], [-6.043, -4.082, -13.132], [-1.748, -2.014, -13.15], [-1.527, -8.481, -12.781], [-4.111, -8.409, -12.488], [-4.257, -2.369, -12.241], [-6.032, -6.669, -12.266], [-2.379, -4.492, -12.159], [-0.037, -12.41, -12.002], [-1.381, -12.102, -10.731], [-2.918, -5.672, -10.748], [-4.745, -12.051, -10.683], [0.032, -6.05, -10.558], [-5.942, -2.72, -10.328], [-1.561, -8.89, -10.347], [-4.556, -8.895, -10.183], [-1.495, -3.701, -10.134], [-3.13, -2.713, -10.125], [-3.033, -9.943, -9.82], [-0.034, -9.812, -9.776], [-3.057, -11.808, -9.654], [-4.587, -3.782, -9.54], [-4.484, -5.647, -9.464], [-1.492, -5.642, -9.395], [-0.013, -11.685, -9.307], [-1.563, -7.564, -8.886], [0.002, -1.445, -8.823], [-3.03, -1.359, -8.86], [-4.509, -7.527, -8.827], [-3.002, -5.49, -8.077], [-4.561, -11.618, -8.066], [-1.523, -11.619, -8.079], [-0.032, -5.506, -8.055], [-3.025, -7.419, -7.432], [-1.509, -1.258, -7.441], [-4.574, -1.255, -7.419], [0.004, -7.406, -7.432], [-1.53, -3.181, -7.167], [-3.038, -9.303, -7.067], [0.009, -9.297, -7.064], [-4.552, -3.141, -6.985], [-6.076, -4.137, -6.796], [-1.52, -10.278, -6.79], [-4.549, -10.286, -6.775], [-3.043, -4.148, -6.776], [-4.551, -7.041, -6.261], [-3.032, -0.926, -6.267], [-1.515, -7.066, -6.265], [-0.012, -0.906, -6.25], [-4.556, -10.771, -5.009], [-3.032, -4.641, -5.014], [-1.519, -10.76, -5.017], [-0.007, -4.625, -5.023], [-4.557, -7.505, -4.484], [-3.038, -1.377, -4.484], [-1.519, -7.505, -4.484], [0.0, -1.377, -4.484], [-4.557, -2.371, -4.196], [-3.038, -8.498, -4.196], [-1.519, -2.371, -4.196], [0.0, -8.498, -4.196], [-4.557, -4.28, -3.866], [-3.038, -10.408, -3.866], [-1.519, -4.28, -3.866], [0.0, -10.408, -3.866], [-4.557, -6.171, -3.178], [-3.038, -0.043, -3.178], [-1.519, -6.171, -3.178], [0.0, -0.043, -3.178], [-4.557, -10.242, -2.462], [-3.038, -4.115, -2.462], [-1.519, -10.242, -2.462], [0.0, -4.115, -2.462], [-4.557, -12.133, -1.775], [-3.038, -6.005, -1.775], [-1.519, -12.133, -1.775], [0.0, -6.005, -1.775], [-4.557, -1.787, -1.445], [-3.038, -7.915, -1.445], [-1.519, -1.787, -1.445], [0.0, -7.915, -1.445], [-4.557, -8.908, -1.156], [-3.038, -2.78, -1.156], [-1.519, -8.908, -1.156], [0.0, -2.78, -1.156], [-4.557, -5.652, -0.616], [-3.038, -11.78, -0.616], [-1.519, -5.652, -0.616], [0.0, -11.78, -0.616], [-4.557, -9.376, 0.616], [-3.038, -3.248, 0.616], [-1.519, -9.376, 0.616], [0.0, -3.248, 0.616], [-4.557, -6.119, 1.156], [-3.038, -12.247, 1.156], [-1.519, -6.119, 1.156], [0.0, -12.247, 1.156], [-4.557, -0.985, 1.445], [-3.038, -7.113, 1.445], [-1.519, -0.985, 1.445], [0.0, -7.113, 1.445], [-4.557, -2.894, 1.775], [-3.038, -9.022, 1.775], [-1.519, -2.894, 1.775], [0.0, -9.022, 1.775], [-4.557, -4.785, 2.462], [-3.038, -10.913, 2.462], [-1.519, -4.785, 2.462], [0.0, -10.913, 2.462], [-4.557, -8.857, 3.178], [-3.038, -2.729, 3.178], [-1.519, -8.857, 3.178], [0.0, -2.729, 3.178], [-4.557, -10.747, 3.866], [-3.038, -4.619, 3.866], [-1.519, -10.747, 3.866], [0.0, -4.619, 3.866], [-4.557, -0.401, 4.196], [-3.038, -6.529, 4.196], [-1.519, -0.401, 4.196], [0.0, -6.529, 4.196], [-4.557, -7.522, 4.484], [-3.038, -1.394, 4.484], [-1.519, -7.522, 4.484], [0.0, -1.394, 4.484], [-4.562, -4.257, 5.04], [-3.041, -10.385, 5.014], [-1.515, -4.245, 5.001], [0.004, -10.391, 5.026], [-4.567, -7.959, 6.281], [-3.046, -1.849, 6.269], [-1.521, -7.967, 6.269], [0.033, -1.833, 6.272], [-1.51, -4.776, 6.736], [-3.034, -10.872, 6.769], [-4.56, -4.752, 6.808], [0.002, -10.866, 6.793], [-1.516, -11.868, 7.017], [-3.036, -5.73, 7.028], [-6.076, -5.725, 7.102], [-4.553, -11.833, 7.142], [-1.49, -1.483, 7.39], [-4.563, -1.472, 7.457], [-3.04, -7.616, 7.446], [-0.016, -7.617, 7.458], [-1.442, -3.392, 7.981], [-3.062, -9.534, 8.056], [-0.007, -9.525, 8.086], [-4.553, -3.405, 8.156], [-3.055, -1.402, 8.807], [-1.531, -7.525, 8.862], [-4.556, -7.466, 8.904], [-6.036, -1.384, 8.925], [-2.891, -3.307, 9.248], [-4.611, -9.362, 9.359], [0.024, -3.301, 9.476], [-1.607, -9.456, 9.491], [-3.005, -5.098, 9.602], [-1.499, -11.342, 9.625], [-6.011, -5.178, 9.846], [-4.626, -11.301, 9.94], [-3.005, -0.082, 10.155], [-1.514, -6.13, 10.225], [-0.094, -0.058, 10.4], [-4.406, -6.126, 10.38], [-1.555, -2.971, 10.543], [-3.198, -9.401, 10.676], [-0.077, -9.185, 10.744], [-5.135, -2.801, 11.389], [-4.262, -10.453, 11.934], [-0.897, -2.451, 12.198], [-2.625, -6.641, 12.299], [-0.678, -8.576, 12.429], [-2.617, -0.33, 12.477], [-4.515, -4.624, 12.519], [-6.022, -0.06, 12.906], [-4.211, -2.094, 13.096], [-4.392, -8.269, 13.32], [-0.221, -6.292, 13.306], [-2.109, -4.214, 13.422], [-2.376, -10.13, 13.494], [-5.918, -10.026, 14.563], [-5.873, -3.616, 14.586], [-1.784, -1.748, 14.62], [-4.014, -12.026, 14.766], [-3.901, -5.907, 14.79], [-1.871, -7.858, 14.8], [-2.269, -10.259, 16.101], [-2.254, -4.109, 16.036], [-0.304, -6.058, 16.022], [-0.366, 0.028, 15.961], [-4.241, -8.335, 16.038], [-4.169, -2.17, 15.928], [-0.598, -8.611, 17.117], [-0.584, -2.445, 17.068], [-2.688, -6.472, 17.186], [-2.688, -0.364, 17.166], [-4.638, -10.698, 17.19], [-4.593, -4.499, 17.141], [-2.971, -9.011, 18.392], [-2.934, -2.85, 18.389], [-1.034, -10.965, 18.412], [-1.003, -4.812, 18.366], [-5.024, -6.868, 18.46], [-5.02, -0.773, 18.503], [-3.374, -11.349, 19.647], [-3.342, -5.202, 19.604], [-1.387, -7.207, 19.591], [-1.394, -1.074, 19.651], [-5.358, -9.33, 19.627], [-5.304, -3.229, 19.61], [-1.731, -9.643, 20.806], [-1.664, -3.544, 20.752], [-3.744, -7.563, 20.821], [-3.774, -1.424, 20.882], [-5.737, -11.713, 20.877], [-5.669, -5.625, 20.833], [-4.093, -10.037, 22.046], [-4.008, -3.97, 22.015], [-2.144, -12.001, 22.101], [-2.078, -5.919, 21.986], [0.006, -7.978, 22.112], [-0.06, -1.818, 22.113], [-4.515, -0.106, 23.246], [-4.39, -6.287, 23.304], [-2.454, -8.265, 23.242], [-2.449, -2.167, 23.243], [-0.346, -10.451, 23.331], [-0.315, -4.338, 23.196]]}}, {"contact_face": "(110)", "contact_strains_percent": [6.5, 1.0], "area_angstrom2": 74.5, "formula": "Ga64O96Pt53Ti10", "electron_barrier_eV": 0.74, "hole_barrier_eV": 3.44, "interface_energy_J_per_m2": 1.33, "rough_electron_barriers_at_the_semiconductors_upper_and_lower_faces_from_the_field_in_its_middle_eV": [0.59, 0.9], "k_mesh": [4, 2, 1], "largest_force_eV_per_angstrom": 0.024, "relaxation_settled": true, "thickest_mixed_layer_angstrom": 0.0, "contact_atoms": 63, "contact_atoms_over_3.6_angstrom_from_the_semiconductors": 42, "structure_from_the_learned_potential": {"lattice_angstrom": [[-1.519, 6.128, 0.0], [-12.153, 0.0, 0.0], [3.381, -1.614, 36.336]], "species": ["Pt", "Pt", "Pt", "Pt", "Pt", "Pt", "Pt", "Pt", "Pt", "Ti", "Pt", "Pt", "Pt", "Pt", "Ti", "Pt", "Ti", "Pt", "Ti", "O", "O", "O", "O", "Ga", "Ga", "Ga", "Ga", "O", "O", "O", "O", "Ga", "Ga", "Ga", "Ga", "O", "O", "O", "O", "O", "O", "O", "O", "Ga", "Ga", "Ga", "Ga", "O", "O", "O", "O", "Ga", "Ga", "Ga", "Ga", "O", "O", "O", "O", "O", "O", "O", "O", "Ga", "Ga", "Ga", "Ga", "O", "O", "O", "O", "Ga", "Ga", "Ga", "Ga", "O", "O", "O", "O", "O", "O", "O", "O", "Ga", "Ga", "Ga", "Ga", "O", "O", "O", "O", "Ga", "Ga", "Ga", "Ga", "O", "O", "O", "O", "O", "O", "O", "O", "Ga", "Ga", "Ga", "Ga", "O", "O", "O", "O", "Ga", "Ga", "Ga", "Ga", "O", "O", "O", "O", "O", "O", "O", "O", "Ga", "Ga", "Ga", "Ga", "O", "O", "O", "O", "Ga", "Ga", "Ga", "Ga", "O", "O", "O", "O", "O", "O", "O", "O", "Ga", "Ga", "Ga", "Ga", "O", "O", "O", "O", "Ga", "Ga", "Ga", "Ga", "O", "O", "O", "O", "O", "O", "O", "O", "Ga", "Ga", "O", "Ga", "Ga", "O", "O", "O", "Ga", "Ga", "Ga", "Ga", "O", "O", "O", "O", "Ti", "Ti", "Pt", "Pt", "Pt", "Pt", "Ti", "Pt", "Pt", "Pt", "Pt", "Pt", "Pt", "Pt", "Pt", "Pt", "Pt", "Pt", "Pt", "Pt", "Pt", "Pt", "Pt", "Pt", "Pt", "Pt", "Ti", "Ti", "Ti", "Pt", "Pt", "Pt", "Pt", "Pt", "Pt", "Pt", "Pt", "Pt", "Pt", "Pt", "Pt", "Pt", "Pt", "Pt"], "cartesian_positions_angstrom": [[-11.865, 3.78, -14.604], [-6.306, 2.214, -14.631], [-8.986, 2.964, -14.591], [-5.505, 5.063, -14.548], [-2.61, 4.355, -14.52], [-8.435, 5.695, -14.51], [-3.137, 1.566, -14.462], [-0.388, 0.825, -14.39], [-9.618, 0.279, -14.398], [-4.572, 3.288, -13.154], [-10.811, 2.053, -12.79], [-5.2, 0.754, -12.761], [-1.33, 2.814, -12.683], [-7.207, 3.843, -12.609], [-7.847, 1.276, -12.577], [-10.066, 4.606, -12.51], [-12.53, 5.518, -12.408], [-2.93, 4.813, -11.887], [-2.829, 0.956, -11.816], [-7.653, 0.408, -10.886], [-4.401, 0.239, -10.772], [-10.741, 0.044, -10.698], [-1.593, 0.239, -10.532], [-10.612, 3.402, -10.382], [-4.554, 3.48, -10.295], [-7.558, 3.381, -10.275], [-1.509, 3.37, -10.201], [-3.046, 2.252, -9.96], [-9.122, 2.375, -9.887], [-12.11, 2.407, -9.782], [-6.007, 2.401, -9.772], [-6.054, 0.512, -9.591], [-9.119, 0.491, -9.524], [-12.136, 0.527, -9.396], [-3.058, 0.476, -9.153], [-7.593, 4.764, -8.96], [-10.621, 4.732, -8.936], [-1.542, 4.695, -8.828], [-4.572, 4.687, -8.794], [-7.59, 0.627, -8.176], [-10.626, 0.626, -8.11], [-4.598, 0.614, -8.056], [-1.489, 0.634, -8.015], [-9.122, 4.853, -7.488], [-12.131, 4.843, -7.447], [-6.108, 4.814, -7.405], [-3.022, 4.806, -7.389], [-3.043, 2.895, -7.171], [-9.104, 2.946, -7.156], [-12.139, 2.953, -7.099], [-6.105, 2.937, -7.086], [-7.614, 1.924, -6.815], [-10.616, 1.976, -6.797], [-4.587, 1.978, -6.764], [-1.499, 2.0, -6.736], [-1.506, 5.175, -6.273], [-10.622, 5.201, -6.294], [-7.618, 5.198, -6.292], [-4.558, 5.182, -6.273], [-10.633, 1.481, -5.042], [-7.6, 1.473, -5.044], [-4.555, 1.474, -5.025], [-1.521, 1.471, -5.012], [-1.519, 4.751, -4.484], [-10.634, 4.751, -4.484], [-7.596, 4.751, -4.484], [-4.557, 4.751, -4.484], [-12.153, 3.757, -4.196], [-9.115, 3.757, -4.196], [-6.076, 3.757, -4.196], [-3.038, 3.757, -4.196], [-12.153, 1.848, -3.866], [-9.115, 1.848, -3.866], [-6.076, 1.848, -3.866], [-3.038, 1.848, -3.866], [-1.519, 6.085, -3.178], [-10.634, 6.085, -3.178], [-7.596, 6.085, -3.178], [-4.557, 6.085, -3.178], [-10.634, 2.013, -2.462], [-7.596, 2.013, -2.462], [-4.557, 2.013, -2.462], [-1.519, 2.013, -2.462], [-10.634, 0.123, -1.775], [-7.596, 0.123, -1.775], [-4.557, 0.123, -1.775], [-1.519, 0.123, -1.775], [-12.153, 4.341, -1.445], [-9.115, 4.341, -1.445], [-6.076, 4.341, -1.445], [-3.038, 4.341, -1.445], [-10.634, 3.348, -1.156], [-7.596, 3.348, -1.156], [-4.557, 3.348, -1.156], [-1.519, 3.348, -1.156], [-12.153, 0.476, -0.616], [-9.115, 0.476, -0.616], [-6.076, 0.476, -0.616], [-3.038, 0.476, -0.616], [-10.634, 2.88, 0.616], [-7.596, 2.88, 0.616], [-4.557, 2.88, 0.616], [-1.519, 2.88, 0.616], [-12.153, 0.008, 1.156], [-9.115, 0.008, 1.156], [-6.076, 0.008, 1.156], [-3.038, 0.008, 1.156], [-12.153, 5.143, 1.445], [-9.115, 5.143, 1.445], [-6.076, 5.143, 1.445], [-3.038, 5.143, 1.445], [-12.153, 3.233, 1.775], [-9.115, 3.233, 1.775], [-6.076, 3.233, 1.775], [-3.038, 3.233, 1.775], [-12.153, 1.343, 2.462], [-9.115, 1.343, 2.462], [-6.076, 1.343, 2.462], [-3.038, 1.343, 2.462], [-10.634, 3.399, 3.178], [-7.596, 3.399, 3.178], [-4.557, 3.399, 3.178], [-1.519, 3.399, 3.178], [-10.634, 1.509, 3.866], [-7.596, 1.509, 3.866], [-4.557, 1.509, 3.866], [-1.519, 1.509, 3.866], [-12.153, 5.727, 4.196], [-9.115, 5.727, 4.196], [-6.076, 5.727, 4.196], [-3.038, 5.727, 4.196], [-10.634, 4.734, 4.484], [-7.596, 4.734, 4.484], [-4.557, 4.734, 4.484], [-1.519, 4.734, 4.484], [-12.157, 1.88, 5.033], [-9.116, 1.881, 5.047], [-6.08, 1.899, 5.02], [-3.03, 1.893, 5.03], [-10.638, 4.287, 6.294], [-7.614, 4.28, 6.281], [-4.539, 4.292, 6.281], [-1.512, 4.31, 6.289], [-3.041, 1.356, 6.756], [-6.103, 1.364, 6.753], [-12.129, 1.39, 6.776], [-9.106, 1.422, 6.816], [-4.569, 0.385, 6.996], [-7.61, 0.387, 7.094], [-10.619, 0.422, 7.12], [-1.507, 0.451, 7.189], [-6.092, 4.638, 7.404], [-3.029, 4.67, 7.425], [-12.133, 4.67, 7.442], [-9.123, 4.626, 7.45], [-6.111, 2.735, 8.04], [-12.122, 2.742, 8.083], [-3.009, 2.703, 8.096], [-9.135, 2.761, 8.135], [-4.513, 4.708, 8.854], [-1.563, 4.729, 8.868], [-7.555, 4.746, 8.92], [-10.687, 4.777, 8.983], [-4.607, 2.785, 9.24], [-1.47, 2.814, 9.293], [-4.492, 0.933, 9.52], [-10.643, 2.87, 9.523], [-7.6, 2.902, 9.549], [-7.582, 1.029, 9.69], [-10.67, 0.984, 9.799], [-1.475, 1.0, 9.975], [-7.547, 6.166, 10.219], [-4.598, 6.026, 10.243], [-10.605, 6.171, 10.341], [-1.478, 5.966, 10.321], [-9.14, 3.233, 10.756], [-5.832, 2.952, 10.76], [-12.353, 3.028, 10.78], [-2.99, 2.699, 11.136], [-1.362, 2.002, 12.05], [-4.616, 2.546, 12.104], [-12.699, 4.66, 12.218], [-6.113, 5.866, 12.26], [-3.322, 5.279, 12.271], [-7.378, 0.106, 12.373], [-9.465, 3.656, 12.547], [-10.057, 0.964, 12.556], [-11.565, 2.781, 13.925], [-2.844, 0.83, 14.081], [-7.704, 4.673, 14.17], [-0.039, 0.136, 14.106], [-4.988, 4.081, 14.128], [-2.179, 3.46, 14.129], [-5.618, 1.369, 14.213], [-8.352, 2.056, 14.232], [-10.66, 5.346, 14.274], [-7.39, 0.298, 16.171], [-3.828, 2.405, 16.114], [-12.498, 4.449, 16.097], [-10.381, 1.076, 16.076], [-6.705, 3.087, 16.131], [-3.204, 5.17, 16.133], [-9.631, 3.72, 16.08], [-6.016, 5.814, 16.163], [-1.024, 1.738, 16.093], [-11.379, 2.729, 17.976], [-7.865, 4.759, 17.949], [-2.735, 0.711, 17.994], [-8.554, 2.089, 17.949], [-4.963, 4.146, 17.98], [-12.068, 0.084, 17.998], [-10.687, 5.39, 17.969], [-5.634, 1.349, 17.97], [-2.064, 3.386, 17.997], [-9.598, 3.755, 19.843], [-6.128, 5.778, 19.764], [-0.995, 1.727, 19.866], [-10.247, 1.027, 19.861], [-6.765, 3.111, 19.805], [-3.198, 5.149, 19.829], [-12.413, 4.423, 19.855], [-7.402, 0.307, 19.842], [-3.883, 2.382, 19.811]]}, "structure_relaxed_in_r2scan": {"lattice_angstrom": [[-1.519, 6.128, 0.0], [-12.153, 0.0, 0.0], [3.459, -1.534, 36.248]], "species": ["Pt", "Pt", "Pt", "Pt", "Pt", "Pt", "Pt", "Pt", "Pt", "Ti", "Pt", "Pt", "Pt", "Pt", "Ti", "Pt", "Ti", "Pt", "Ti", "O", "O", "O", "O", "Ga", "Ga", "Ga", "Ga", "O", "O", "O", "O", "Ga", "Ga", "Ga", "Ga", "O", "O", "O", "O", "O", "O", "O", "O", "Ga", "Ga", "Ga", "Ga", "O", "O", "O", "O", "Ga", "Ga", "Ga", "Ga", "O", "O", "O", "O", "O", "O", "O", "O", "Ga", "Ga", "Ga", "Ga", "O", "O", "O", "O", "Ga", "Ga", "Ga", "Ga", "O", "O", "O", "O", "O", "O", "O", "O", "Ga", "Ga", "Ga", "Ga", "O", "O", "O", "O", "Ga", "Ga", "Ga", "Ga", "O", "O", "O", "O", "O", "O", "O", "O", "Ga", "Ga", "Ga", "Ga", "O", "O", "O", "O", "Ga", "Ga", "Ga", "Ga", "O", "O", "O", "O", "O", "O", "O", "O", "Ga", "Ga", "Ga", "Ga", "O", "O", "O", "O", "Ga", "Ga", "Ga", "Ga", "O", "O", "O", "O", "O", "O", "O", "O", "Ga", "Ga", "Ga", "Ga", "O", "O", "O", "O", "Ga", "Ga", "Ga", "Ga", "O", "O", "O", "O", "O", "O", "O", "O", "Ga", "Ga", "O", "Ga", "Ga", "O", "O", "O", "Ga", "Ga", "Ga", "Ga", "O", "O", "O", "O", "Ti", "Ti", "Pt", "Pt", "Pt", "Pt", "Ti", "Pt", "Pt", "Pt", "Pt", "Pt", "Pt", "Pt", "Pt", "Pt", "Pt", "Pt", "Pt", "Pt", "Pt", "Pt", "Pt", "Pt", "Pt", "Pt", "Ti", "Ti", "Ti", "Pt", "Pt", "Pt", "Pt", "Pt", "Pt", "Pt", "Pt", "Pt", "Pt", "Pt", "Pt", "Pt", "Pt", "Pt"], "cartesian_positions_angstrom": [[-12.012, 3.731, -14.661], [-6.314, 2.15, -14.574], [-9.026, 2.851, -14.584], [-5.569, 4.964, -14.569], [-2.783, 4.309, -14.515], [-8.47, 5.616, -14.527], [-3.279, 1.507, -14.465], [-0.519, 0.786, -14.5], [-9.659, 0.211, -14.407], [-4.651, 3.26, -13.058], [-10.968, 1.992, -12.855], [-5.214, 0.575, -12.736], [-1.428, 2.731, -12.74], [-7.314, 3.82, -12.644], [-7.802, 1.162, -12.576], [-10.164, 4.474, -12.586], [-12.543, 5.531, -12.392], [-2.87, 4.842, -11.898], [-2.845, 0.933, -11.794], [-7.628, 0.471, -10.827], [-4.412, 0.254, -10.725], [-10.72, 0.076, -10.688], [-1.581, 0.234, -10.515], [-10.611, 3.429, -10.375], [-4.546, 3.458, -10.297], [-7.554, 3.37, -10.282], [-1.517, 3.384, -10.249], [-3.022, 2.249, -9.912], [-9.137, 2.41, -9.838], [-12.115, 2.438, -9.783], [-6.014, 2.419, -9.709], [-6.059, 0.529, -9.565], [-9.118, 0.522, -9.517], [-12.133, 0.554, -9.405], [-3.045, 0.477, -9.151], [-7.589, 4.766, -8.929], [-10.614, 4.753, -8.911], [-1.527, 4.702, -8.812], [-4.554, 4.691, -8.774], [-7.596, 0.642, -8.14], [-10.63, 0.648, -8.1], [-4.582, 0.622, -8.032], [-1.481, 0.645, -7.998], [-9.121, 4.87, -7.492], [-12.135, 4.858, -7.465], [-6.103, 4.826, -7.414], [-3.013, 4.824, -7.4], [-3.039, 2.92, -7.114], [-9.102, 2.968, -7.102], [-12.136, 2.971, -7.065], [-6.099, 2.956, -7.031], [-7.61, 1.945, -6.808], [-10.615, 1.99, -6.797], [-4.58, 1.988, -6.764], [-1.495, 2.011, -6.74], [-1.502, 5.188, -6.256], [-10.628, 5.208, -6.279], [-7.616, 5.204, -6.275], [-4.554, 5.192, -6.256], [-10.632, 1.497, -5.028], [-7.599, 1.487, -5.026], [-4.555, 1.488, -5.01], [-1.518, 1.489, -5.0], [-1.519, 4.751, -4.484], [-10.634, 4.751, -4.484], [-7.596, 4.751, -4.484], [-4.557, 4.751, -4.484], [-12.153, 3.757, -4.196], [-9.115, 3.757, -4.196], [-6.076, 3.757, -4.196], [-3.038, 3.757, -4.196], [-12.153, 1.848, -3.866], [-9.115, 1.848, -3.866], [-6.076, 1.848, -3.866], [-3.038, 1.848, -3.866], [-1.519, 6.085, -3.178], [-10.634, 6.085, -3.178], [-7.596, 6.085, -3.178], [-4.557, 6.085, -3.178], [-10.634, 2.013, -2.462], [-7.596, 2.013, -2.462], [-4.557, 2.013, -2.462], [-1.519, 2.013, -2.462], [-10.634, 0.123, -1.775], [-7.596, 0.123, -1.775], [-4.557, 0.123, -1.775], [-1.519, 0.123, -1.775], [-12.153, 4.341, -1.445], [-9.115, 4.341, -1.445], [-6.076, 4.341, -1.445], [-3.038, 4.341, -1.445], [-10.634, 3.348, -1.156], [-7.596, 3.348, -1.156], [-4.557, 3.348, -1.156], [-1.519, 3.348, -1.156], [-12.153, 0.476, -0.616], [-9.115, 0.476, -0.616], [-6.076, 0.476, -0.616], [-3.038, 0.476, -0.616], [-10.634, 2.88, 0.616], [-7.596, 2.88, 0.616], [-4.557, 2.88, 0.616], [-1.519, 2.88, 0.616], [-12.153, 0.008, 1.156], [-9.115, 0.008, 1.156], [-6.076, 0.008, 1.156], [-3.038, 0.008, 1.156], [-12.153, 5.143, 1.445], [-9.115, 5.143, 1.445], [-6.076, 5.143, 1.445], [-3.038, 5.143, 1.445], [-12.153, 3.233, 1.775], [-9.115, 3.233, 1.775], [-6.076, 3.233, 1.775], [-3.038, 3.233, 1.775], [-12.153, 1.343, 2.462], [-9.115, 1.343, 2.462], [-6.076, 1.343, 2.462], [-3.038, 1.343, 2.462], [-10.634, 3.399, 3.178], [-7.596, 3.399, 3.178], [-4.557, 3.399, 3.178], [-1.519, 3.399, 3.178], [-10.634, 1.509, 3.866], [-7.596, 1.509, 3.866], [-4.557, 1.509, 3.866], [-1.519, 1.509, 3.866], [-12.153, 5.727, 4.196], [-9.115, 5.727, 4.196], [-6.076, 5.727, 4.196], [-3.038, 5.727, 4.196], [-10.634, 4.734, 4.484], [-7.596, 4.734, 4.484], [-4.557, 4.734, 4.484], [-1.519, 4.734, 4.484], [-12.155, 1.864, 5.021], [-9.117, 1.861, 5.035], [-6.08, 1.878, 5.007], [-3.032, 1.875, 5.016], [-10.643, 4.281, 6.278], [-7.618, 4.271, 6.264], [-4.538, 4.278, 6.258], [-1.507, 4.3, 6.272], [-3.043, 1.346, 6.758], [-6.103, 1.347, 6.754], [-12.131, 1.385, 6.782], [-9.109, 1.408, 6.821], [-4.568, 0.365, 6.955], [-7.612, 0.366, 7.049], [-10.624, 0.407, 7.094], [-1.508, 0.425, 7.125], [-6.091, 4.623, 7.398], [-3.025, 4.653, 7.419], [-12.133, 4.654, 7.457], [-9.131, 4.61, 7.46], [-6.097, 2.73, 8.004], [-12.13, 2.73, 8.077], [-3.003, 2.7, 8.071], [-9.144, 2.748, 8.12], [-4.515, 4.707, 8.819], [-1.555, 4.722, 8.849], [-7.56, 4.738, 8.885], [-10.672, 4.774, 8.952], [-4.602, 2.777, 9.217], [-1.484, 2.808, 9.321], [-4.497, 0.926, 9.478], [-10.652, 2.856, 9.53], [-7.599, 2.903, 9.551], [-7.565, 1.04, 9.634], [-10.661, 0.967, 9.809], [-1.474, 0.978, 9.904], [-7.549, 6.163, 10.209], [-4.594, 6.035, 10.229], [-10.57, 6.183, 10.341], [-1.495, 5.97, 10.318], [-9.138, 3.222, 10.741], [-5.814, 2.966, 10.726], [-12.333, 3.022, 10.757], [-2.971, 2.692, 11.062], [-1.354, 2.043, 12.097], [-4.592, 2.549, 12.058], [-12.766, 4.646, 12.224], [-6.116, 5.916, 12.248], [-3.332, 5.336, 12.264], [-7.402, 0.068, 12.345], [-9.415, 3.6, 12.566], [-10.059, 0.93, 12.565], [-11.548, 2.778, 13.894], [-2.881, 0.88, 14.062], [-7.675, 4.646, 14.142], [-0.062, 0.16, 14.093], [-5.002, 4.073, 14.056], [-2.195, 3.48, 14.116], [-5.623, 1.401, 14.159], [-8.326, 2.032, 14.22], [-10.602, 5.308, 14.258], [-7.322, 0.26, 16.137], [-3.846, 2.415, 16.089], [-12.48, 4.455, 16.042], [-10.345, 1.084, 16.009], [-6.699, 3.073, 16.13], [-3.254, 5.211, 16.051], [-9.601, 3.706, 16.09], [-6.03, 5.812, 16.112], [-1.004, 1.759, 16.04], [-11.394, 2.747, 17.897], [-7.809, 4.751, 17.933], [-2.749, 0.727, 17.909], [-8.54, 2.078, 17.921], [-4.938, 4.145, 17.92], [-12.071, 0.087, 17.891], [-10.677, 5.411, 17.903], [-5.617, 1.353, 17.943], [-2.054, 3.411, 17.901], [-9.631, 3.779, 19.754], [-6.062, 5.777, 19.699], [-1.001, 1.714, 19.741], [-10.314, 1.069, 19.756], [-6.742, 3.113, 19.759], [-3.189, 5.17, 19.751], [-12.449, 4.439, 19.747], [-7.377, 0.304, 19.782], [-3.829, 2.371, 19.737]]}}, {"contact_face": "(101)", "contact_strains_percent": [3.3, -6.4], "area_angstrom2": 74.5, "formula": "Ga64O96Pt66Ti12", "electron_barrier_eV": 0.89, "hole_barrier_eV": 3.3, "interface_energy_J_per_m2": 1.12, "rough_electron_barriers_at_the_semiconductors_upper_and_lower_faces_from_the_field_in_its_middle_eV": [1.07, 0.71], "k_mesh": [4, 2, 1], "largest_force_eV_per_angstrom": 0.04, "relaxation_settled": true, "thickest_mixed_layer_angstrom": 0.0, "contact_atoms": 78, "contact_atoms_over_3.6_angstrom_from_the_semiconductors": 54, "structure_from_the_learned_potential": {"lattice_angstrom": [[-6.077, 0.0, 0.0], [0.0, -12.256, 0.0], [1.984, 5.032, 39.141]], "species": ["Pt", "Pt", "Pt", "Pt", "Pt", "Pt", "Pt", "Pt", "Pt", "Pt", "Pt", "Pt", "Pt", "Pt", "Ti", "Pt", "Ti", "Ti", "O", "O", "O", "O", "Ga", "Ga", "O", "Ga", "Ga", "O", "O", "O", "Ga", "Ga", "Ga", "Ga", "O", "O", "O", "O", "O", "O", "O", "O", "Ga", "Ga", "Ga", "Ga", "O", "O", "O", "O", "Ga", "Ga", "Ga", "Ga", "O", "O", "O", "O", "O", "O", "O", "O", "Ga", "Ga", "Ga", "Ga", "O", "O", "O", "O", "Ga", "Ga", "Ga", "Ga", "O", "O", "O", "O", "O", "O", "O", "O", "Ga", "Ga", "Ga", "Ga", "O", "O", "O", "O", "Ga", "Ga", "Ga", "Ga", "O", "O", "O", "O", "O", "O", "O", "O", "Ga", "Ga", "Ga", "Ga", "O", "O", "O", "O", "Ga", "Ga", "Ga", "Ga", "O", "O", "O", "O", "O", "O", "O", "O", "Ga", "Ga", "Ga", "Ga", "O", "O", "O", "O", "Ga", "Ga", "Ga", "Ga", "O", "O", "O", "O", "O", "O", "O", "O", "Ga", "Ga", "Ga", "Ga", "O", "O", "O", "O", "Ga", "Ga", "Ga", "Ga", "O", "O", "O", "O", "O", "O", "O", "O", "Ga", "Ga", "O", "Ga", "Ga", "O", "O", "O", "Ga", "Ga", "Ga", "Ga", "O", "O", "O", "O", "Ti", "Pt", "Pt", "Ti", "Ti", "Pt", "Pt", "Pt", "Pt", "Pt", "Pt", "Pt", "Pt", "Pt", "Pt", "Pt", "Pt", "Pt", "Ti", "Ti", "Pt", "Pt", "Pt", "Pt", "Pt", "Pt", "Pt", "Pt", "Pt", "Pt", "Pt", "Pt", "Pt", "Pt", "Pt", "Pt", "Ti", "Ti", "Pt", "Pt", "Pt", "Pt", "Pt", "Pt", "Pt", "Pt", "Pt", "Pt", "Pt", "Pt", "Pt", "Pt", "Pt", "Pt", "Ti", "Ti", "Pt", "Pt", "Pt", "Pt"], "cartesian_positions_angstrom": [[-3.725, -1.38, -14.808], [-3.711, -7.535, -14.726], [-1.531, -9.579, -14.716], [-1.647, -3.396, -14.693], [-5.713, -11.625, -14.636], [-5.78, -5.28, -14.582], [-3.305, -5.172, -13.565], [-3.196, -11.322, -13.547], [-1.333, -7.032, -13.496], [-5.294, -9.391, -13.364], [-1.236, -0.92, -13.222], [-5.763, -3.094, -12.806], [-3.076, -2.678, -12.535], [-5.002, -6.966, -12.367], [-4.758, -0.724, -12.369], [-2.85, -8.846, -12.377], [-1.052, -10.741, -12.142], [-1.44, -4.975, -11.817], [-6.058, -5.82, -10.785], [-4.68, -12.157, -10.731], [-1.555, -11.869, -10.684], [-2.766, -5.749, -10.659], [-4.619, -8.774, -10.469], [-5.915, -2.753, -10.322], [-0.138, -9.829, -10.247], [-1.777, -8.798, -10.204], [-2.985, -2.75, -10.163], [-1.385, -3.771, -9.929], [-4.48, -3.758, -9.648], [-3.265, -9.865, -9.642], [-4.475, -5.639, -9.581], [-3.1, -11.743, -9.509], [-0.061, -11.762, -9.433], [-1.485, -5.635, -9.211], [-4.557, -7.493, -8.973], [-0.018, -1.44, -8.92], [-3.028, -1.381, -8.871], [-1.517, -7.568, -8.829], [-4.618, -11.649, -8.124], [-1.524, -11.613, -8.096], [-6.049, -5.512, -8.063], [-3.032, -5.518, -8.033], [-1.536, -1.277, -7.44], [-4.58, -1.282, -7.433], [-6.042, -7.433, -7.439], [-3.036, -7.429, -7.402], [-6.055, -9.345, -7.24], [-1.538, -3.198, -7.178], [-4.567, -3.157, -7.049], [-3.027, -9.308, -7.055], [-4.543, -10.305, -6.808], [-0.007, -4.143, -6.778], [-1.5, -10.285, -6.78], [-3.058, -4.148, -6.76], [-4.554, -7.082, -6.285], [-3.051, -0.92, -6.283], [-1.492, -7.087, -6.28], [-0.023, -0.939, -6.287], [-4.563, -10.776, -5.046], [-3.038, -4.661, -5.022], [-1.509, -10.775, -5.033], [-0.006, -4.648, -5.033], [-4.557, -7.505, -4.484], [-3.038, -1.377, -4.484], [-1.519, -7.505, -4.484], [0.0, -1.377, -4.484], [-4.557, -2.371, -4.196], [-3.038, -8.498, -4.196], [-1.519, -2.371, -4.196], [0.0, -8.498, -4.196], [-4.557, -4.28, -3.866], [-3.038, -10.408, -3.866], [-1.519, -4.28, -3.866], [0.0, -10.408, -3.866], [-4.557, -6.171, -3.178], [-3.038, -0.043, -3.178], [-1.519, -6.171, -3.178], [0.0, -0.043, -3.178], [-4.557, -10.242, -2.462], [-3.038, -4.115, -2.462], [-1.519, -10.242, -2.462], [0.0, -4.115, -2.462], [-4.557, -12.133, -1.775], [-3.038, -6.005, -1.775], [-1.519, -12.133, -1.775], [0.0, -6.005, -1.775], [-4.557, -1.787, -1.445], [-3.038, -7.915, -1.445], [-1.519, -1.787, -1.445], [0.0, -7.915, -1.445], [-4.557, -8.908, -1.156], [-3.038, -2.78, -1.156], [-1.519, -8.908, -1.156], [0.0, -2.78, -1.156], [-4.557, -5.652, -0.616], [-3.038, -11.78, -0.616], [-1.519, -5.652, -0.616], [0.0, -11.78, -0.616], [-4.557, -9.376, 0.616], [-3.038, -3.248, 0.616], [-1.519, -9.376, 0.616], [0.0, -3.248, 0.616], [-4.557, -6.119, 1.156], [-3.038, -12.247, 1.156], [-1.519, -6.119, 1.156], [0.0, -12.247, 1.156], [-4.557, -0.985, 1.445], [-3.038, -7.113, 1.445], [-1.519, -0.985, 1.445], [0.0, -7.113, 1.445], [-4.557, -2.894, 1.775], [-3.038, -9.022, 1.775], [-1.519, -2.894, 1.775], [0.0, -9.022, 1.775], [-4.557, -4.785, 2.462], [-3.038, -10.913, 2.462], [-1.519, -4.785, 2.462], [0.0, -10.913, 2.462], [-4.557, -8.857, 3.178], [-3.038, -2.729, 3.178], [-1.519, -8.857, 3.178], [0.0, -2.729, 3.178], [-4.557, -10.747, 3.866], [-3.038, -4.619, 3.866], [-1.519, -10.747, 3.866], [0.0, -4.619, 3.866], [-4.557, -0.401, 4.196], [-3.038, -6.529, 4.196], [-1.519, -0.401, 4.196], [0.0, -6.529, 4.196], [-4.557, -7.522, 4.484], [-3.038, -1.394, 4.484], [-1.519, -7.522, 4.484], [0.0, -1.394, 4.484], [-4.552, -4.259, 5.044], [-3.047, -10.368, 5.026], [-1.52, -4.248, 5.024], [0.003, -10.357, 5.018], [-4.53, -7.933, 6.271], [-3.066, -1.86, 6.285], [-1.511, -7.922, 6.294], [0.003, -1.863, 6.279], [-1.503, -4.766, 6.758], [-0.022, -10.848, 6.772], [-4.549, -4.751, 6.795], [-3.049, -10.855, 6.786], [-1.531, -11.873, 6.955], [-6.064, -5.721, 7.106], [-4.58, -11.824, 7.148], [-3.023, -5.677, 7.23], [-1.521, -1.47, 7.404], [-4.582, -1.456, 7.44], [-6.037, -7.618, 7.429], [-3.035, -7.618, 7.456], [-6.034, -9.496, 8.048], [-1.52, -3.417, 8.061], [-3.036, -9.515, 8.076], [-4.584, -3.408, 8.133], [-3.025, -1.351, 8.862], [-4.528, -7.474, 8.874], [-1.545, -7.48, 8.91], [-0.014, -1.397, 8.904], [-3.058, -3.254, 9.257], [-4.495, -9.447, 9.43], [-1.408, -11.27, 9.469], [-1.41, -9.378, 9.506], [-0.074, -3.288, 9.516], [-0.038, -5.16, 9.785], [-4.403, -11.389, 9.952], [-3.23, -5.132, 10.122], [-1.583, -6.143, 10.201], [-6.041, 0.049, 10.209], [-2.788, -0.044, 10.262], [-4.735, -6.298, 10.39], [-5.942, -9.206, 10.646], [-1.771, -3.145, 10.662], [-2.954, -9.298, 10.682], [-4.711, -2.899, 10.881], [-2.906, -3.996, 11.94], [-5.378, -7.878, 12.185], [-1.247, -0.05, 12.306], [-3.246, -9.967, 12.361], [-5.346, -2.015, 12.395], [-1.246, -5.967, 12.56], [-4.766, -5.557, 13.24], [-4.877, -11.816, 13.312], [-3.017, -1.649, 13.329], [-0.95, -9.714, 13.436], [-2.932, -7.715, 13.487], [-0.976, -3.498, 13.575], [-4.584, -3.29, 14.662], [-4.569, -9.424, 14.666], [-2.586, -11.428, 14.66], [-2.632, -5.228, 14.783], [-0.482, -7.36, 14.772], [-0.551, -1.168, 14.803], [-2.227, -2.868, 15.958], [-2.185, -9.046, 15.855], [-4.194, -7.045, 15.998], [-4.175, -0.906, 15.963], [-0.209, -4.918, 15.97], [-0.229, -11.03, 15.954], [-3.867, -4.585, 17.129], [-3.858, -10.704, 17.075], [-5.947, -2.516, 17.157], [-5.944, -8.652, 17.173], [-1.799, -6.698, 17.148], [-1.82, -0.543, 17.197], [-3.461, -2.225, 18.365], [-3.439, -8.362, 18.346], [-1.518, -4.18, 18.359], [-1.516, -10.314, 18.349], [-5.536, -6.281, 18.429], [-5.525, -0.158, 18.42], [-1.116, -1.837, 19.584], [-1.117, -7.964, 19.576], [-3.088, -5.967, 19.579], [-3.101, -12.094, 19.592], [-5.218, -3.826, 19.581], [-5.204, -9.966, 19.559], [-2.771, -3.511, 20.74], [-2.775, -9.651, 20.722], [-4.862, -1.447, 20.816], [-4.854, -7.566, 20.782], [-0.712, -5.61, 20.81], [-0.708, -11.753, 20.792], [-2.363, -1.144, 22.011], [-2.367, -7.29, 21.973], [-0.43, -3.106, 22.03], [-0.411, -9.253, 21.952], [-4.435, -5.214, 22.047], [-4.446, -11.349, 22.068], [-0.031, -0.754, 23.258], [-0.005, -6.929, 23.209], [-1.997, -4.92, 23.196], [-2.032, -10.998, 23.174], [-4.108, -2.73, 23.192], [-4.146, -8.893, 23.179]]}, "structure_relaxed_in_r2scan": {"lattice_angstrom": [[-6.077, 0.0, 0.0], [0.0, -12.256, 0.0], [2.023, 4.982, 39.117]], "species": ["Pt", "Pt", "Pt", "Pt", "Pt", "Pt", "Pt", "Pt", "Pt", "Pt", "Pt", "Pt", "Pt", "Pt", "Ti", "Pt", "Ti", "Ti", "O", "O", "O", "O", "Ga", "Ga", "O", "Ga", "Ga", "O", "O", "O", "Ga", "Ga", "Ga", "Ga", "O", "O", "O", "O", "O", "O", "O", "O", "Ga", "Ga", "Ga", "Ga", "O", "O", "O", "O", "Ga", "Ga", "Ga", "Ga", "O", "O", "O", "O", "O", "O", "O", "O", "Ga", "Ga", "Ga", "Ga", "O", "O", "O", "O", "Ga", "Ga", "Ga", "Ga", "O", "O", "O", "O", "O", "O", "O", "O", "Ga", "Ga", "Ga", "Ga", "O", "O", "O", "O", "Ga", "Ga", "Ga", "Ga", "O", "O", "O", "O", "O", "O", "O", "O", "Ga", "Ga", "Ga", "Ga", "O", "O", "O", "O", "Ga", "Ga", "Ga", "Ga", "O", "O", "O", "O", "O", "O", "O", "O", "Ga", "Ga", "Ga", "Ga", "O", "O", "O", "O", "Ga", "Ga", "Ga", "Ga", "O", "O", "O", "O", "O", "O", "O", "O", "Ga", "Ga", "Ga", "Ga", "O", "O", "O", "O", "Ga", "Ga", "Ga", "Ga", "O", "O", "O", "O", "O", "O", "O", "O", "Ga", "Ga", "O", "Ga", "Ga", "O", "O", "O", "Ga", "Ga", "Ga", "Ga", "O", "O", "O", "O", "Ti", "Pt", "Pt", "Ti", "Ti", "Pt", "Pt", "Pt", "Pt", "Pt", "Pt", "Pt", "Pt", "Pt", "Pt", "Pt", "Pt", "Pt", "Ti", "Ti", "Pt", "Pt", "Pt", "Pt", "Pt", "Pt", "Pt", "Pt", "Pt", "Pt", "Pt", "Pt", "Pt", "Pt", "Pt", "Pt", "Ti", "Ti", "Pt", "Pt", "Pt", "Pt", "Pt", "Pt", "Pt", "Pt", "Pt", "Pt", "Pt", "Pt", "Pt", "Pt", "Pt", "Pt", "Ti", "Ti", "Pt", "Pt", "Pt", "Pt"], "cartesian_positions_angstrom": [[-3.767, -1.374, -14.768], [-3.704, -7.51, -14.73], [-1.535, -9.574, -14.693], [-1.666, -3.356, -14.702], [-5.74, -11.614, -14.597], [-5.796, -5.211, -14.522], [-3.304, -5.146, -13.583], [-3.244, -11.27, -13.495], [-1.309, -7.028, -13.474], [-5.299, -9.367, -13.309], [-1.333, -0.908, -13.26], [-5.812, -3.019, -12.78], [-3.105, -2.697, -12.536], [-4.975, -6.927, -12.4], [-4.736, -0.701, -12.348], [-2.83, -8.818, -12.38], [-1.062, -10.793, -12.192], [-1.529, -4.999, -11.807], [-6.097, -5.793, -10.753], [-4.656, -12.16, -10.696], [-1.535, -11.851, -10.662], [-2.786, -5.752, -10.628], [-4.594, -8.782, -10.476], [-5.948, -2.755, -10.304], [-0.098, -9.833, -10.178], [-1.741, -8.826, -10.201], [-3.004, -2.749, -10.164], [-1.411, -3.759, -9.875], [-4.504, -3.747, -9.628], [-3.242, -9.86, -9.614], [-4.497, -5.628, -9.577], [-3.087, -11.736, -9.509], [-0.049, -11.738, -9.422], [-1.473, -5.63, -9.211], [-4.561, -7.482, -8.948], [-0.022, -1.428, -8.889], [-3.027, -1.38, -8.849], [-1.515, -7.563, -8.817], [-4.615, -11.638, -8.102], [-1.522, -11.607, -8.074], [-6.055, -5.507, -8.035], [-3.024, -5.509, -8.021], [-1.532, -1.263, -7.444], [-4.577, -1.269, -7.44], [-6.042, -7.424, -7.441], [-3.038, -7.416, -7.416], [-6.056, -9.329, -7.186], [-1.535, -3.178, -7.123], [-4.564, -3.144, -7.02], [-3.028, -9.292, -7.02], [-4.54, -10.295, -6.807], [-0.004, -4.131, -6.776], [-1.505, -10.274, -6.779], [-3.056, -4.141, -6.764], [-4.553, -7.079, -6.272], [-3.05, -0.912, -6.268], [-1.495, -7.084, -6.267], [-0.019, -0.932, -6.271], [-4.561, -10.76, -5.031], [-3.038, -4.644, -5.011], [-1.51, -10.76, -5.018], [-0.003, -4.635, -5.019], [-4.557, -7.505, -4.484], [-3.038, -1.377, -4.484], [-1.519, -7.505, -4.484], [0.0, -1.377, -4.484], [-4.557, -2.371, -4.196], [-3.038, -8.498, -4.196], [-1.519, -2.371, -4.196], [0.0, -8.498, -4.196], [-4.557, -4.28, -3.866], [-3.038, -10.408, -3.866], [-1.519, -4.28, -3.866], [0.0, -10.408, -3.866], [-4.557, -6.171, -3.178], [-3.038, -0.043, -3.178], [-1.519, -6.171, -3.178], [0.0, -0.043, -3.178], [-4.557, -10.242, -2.462], [-3.038, -4.115, -2.462], [-1.519, -10.242, -2.462], [0.0, -4.115, -2.462], [-4.557, -12.133, -1.775], [-3.038, -6.005, -1.775], [-1.519, -12.133, -1.775], [0.0, -6.005, -1.775], [-4.557, -1.787, -1.445], [-3.038, -7.915, -1.445], [-1.519, -1.787, -1.445], [0.0, -7.915, -1.445], [-4.557, -8.908, -1.156], [-3.038, -2.78, -1.156], [-1.519, -8.908, -1.156], [0.0, -2.78, -1.156], [-4.557, -5.652, -0.616], [-3.038, -11.78, -0.616], [-1.519, -5.652, -0.616], [0.0, -11.78, -0.616], [-4.557, -9.376, 0.616], [-3.038, -3.248, 0.616], [-1.519, -9.376, 0.616], [0.0, -3.248, 0.616], [-4.557, -6.119, 1.156], [-3.038, -12.247, 1.156], [-1.519, -6.119, 1.156], [0.0, -12.247, 1.156], [-4.557, -0.985, 1.445], [-3.038, -7.113, 1.445], [-1.519, -0.985, 1.445], [0.0, -7.113, 1.445], [-4.557, -2.894, 1.775], [-3.038, -9.022, 1.775], [-1.519, -2.894, 1.775], [0.0, -9.022, 1.775], [-4.557, -4.785, 2.462], [-3.038, -10.913, 2.462], [-1.519, -4.785, 2.462], [0.0, -10.913, 2.462], [-4.557, -8.857, 3.178], [-3.038, -2.729, 3.178], [-1.519, -8.857, 3.178], [0.0, -2.729, 3.178], [-4.557, -10.747, 3.866], [-3.038, -4.619, 3.866], [-1.519, -10.747, 3.866], [0.0, -4.619, 3.866], [-4.557, -0.401, 4.196], [-3.038, -6.529, 4.196], [-1.519, -0.401, 4.196], [0.0, -6.529, 4.196], [-4.557, -7.522, 4.484], [-3.038, -1.394, 4.484], [-1.519, -7.522, 4.484], [0.0, -1.394, 4.484], [-4.553, -4.271, 5.029], [-3.046, -10.382, 5.015], [-1.522, -4.262, 5.012], [0.001, -10.374, 5.008], [-4.533, -7.94, 6.259], [-3.068, -1.86, 6.269], [-1.514, -7.931, 6.28], [-0.003, -1.867, 6.265], [-1.509, -4.762, 6.763], [-0.028, -10.856, 6.776], [-4.555, -4.75, 6.797], [-3.052, -10.866, 6.788], [-1.535, -11.882, 6.941], [-6.07, -5.729, 7.062], [-4.584, -11.838, 7.104], [-3.03, -5.689, 7.184], [-1.528, -1.483, 7.413], [-4.587, -1.468, 7.442], [-6.041, -7.62, 7.432], [-3.037, -7.622, 7.456], [-6.033, -9.497, 8.031], [-1.543, -3.418, 8.055], [-3.041, -9.517, 8.059], [-4.587, -3.403, 8.112], [-3.032, -1.349, 8.848], [-4.531, -7.471, 8.852], [-1.542, -7.473, 8.888], [-0.027, -1.397, 8.872], [-3.089, -3.251, 9.283], [-4.498, -9.45, 9.419], [-1.409, -11.26, 9.453], [-1.416, -9.374, 9.5], [-0.098, -3.287, 9.518], [-0.032, -5.163, 9.729], [-4.421, -11.383, 9.904], [-3.226, -5.127, 10.092], [-1.574, -6.129, 10.204], [-6.053, 0.048, 10.206], [-2.797, -0.026, 10.263], [-4.73, -6.282, 10.379], [-5.95, -9.182, 10.607], [-1.77, -3.158, 10.648], [-2.961, -9.296, 10.667], [-4.711, -2.889, 10.841], [-2.855, -4.02, 11.98], [-5.36, -7.906, 12.182], [-1.253, -0.036, 12.311], [-3.23, -9.964, 12.364], [-5.332, -2.059, 12.399], [-1.225, -6.0, 12.575], [-4.744, -5.564, 13.196], [-4.857, -11.863, 13.29], [-2.98, -1.677, 13.315], [-0.942, -9.727, 13.406], [-2.929, -7.725, 13.48], [-0.959, -3.524, 13.553], [-4.579, -3.306, 14.643], [-4.566, -9.458, 14.646], [-2.573, -11.444, 14.624], [-2.618, -5.245, 14.779], [-0.466, -7.4, 14.778], [-0.534, -1.184, 14.768], [-2.213, -2.9, 15.949], [-2.172, -9.07, 15.867], [-4.174, -7.079, 15.985], [-4.137, -0.94, 15.922], [-0.185, -4.949, 15.942], [-0.219, -11.053, 15.942], [-3.849, -4.609, 17.119], [-3.833, -10.734, 17.06], [-5.93, -2.544, 17.119], [-5.917, -8.686, 17.178], [-1.774, -6.727, 17.139], [-1.797, -0.576, 17.174], [-3.45, -2.242, 18.338], [-3.414, -8.389, 18.341], [-1.497, -4.203, 18.34], [-1.495, -10.344, 18.35], [-5.514, -6.31, 18.441], [-5.512, -0.189, 18.396], [-1.101, -1.861, 19.576], [-1.097, -7.987, 19.568], [-3.059, -6.003, 19.571], [-3.078, -12.12, 19.578], [-5.212, -3.844, 19.571], [-5.19, -9.998, 19.554], [-2.763, -3.53, 20.714], [-2.751, -9.678, 20.72], [-4.836, -1.482, 20.811], [-4.838, -7.6, 20.785], [-0.7, -5.625, 20.811], [-0.685, -11.782, 20.78], [-2.343, -1.162, 22.0], [-2.338, -7.319, 21.974], [-0.413, -3.132, 22.024], [-0.396, -9.27, 21.952], [-4.413, -5.252, 22.053], [-4.424, -11.38, 22.057], [0.025, -0.796, 23.236], [0.008, -6.95, 23.229], [-1.972, -4.955, 23.204], [-2.008, -11.028, 23.159], [-4.079, -2.75, 23.202], [-4.137, -8.905, 23.163]]}}], "notes_on_the_results": {"notes": ["at electron barriers under 0.31 eV the Fermi level is inside r²SCAN's own conduction band, whose electrons may hold the barrier up", "the search could add or remove atoms at the chemical potentials given, as if from a reservoir, and the interface energy includes what that gained; had the two crystals been their only source, with pure elements left over, the same cells would give 2.13 J/m², or less if those elements reacted in turn", "the valence edge is the highest level on the k-mesh, without spin–orbit coupling, so the gap and the hole barrier may be a little over this method's converged values"]}, "run_times": ["structure search with the learned potential PET-MAD, 3 runs (223 to 238 atoms): 1,137 to 1,271 s each on 16 vCPUs (AMD EPYC).", "r²SCAN relaxation, 3 runs (223 to 238 atoms): 695 to 977 s each on 16 vCPUs (AMD EPYC).", "r²SCAN single point (237 atoms): 1,085 s on 16 vCPUs (AMD EPYC).", "r²SCAN single point, 2 runs (223 to 238 atoms): 220 to 348 s each on 16 vCPUs (AMD EPYC)."]}